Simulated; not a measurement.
{"formula": "BiRhSe", "space_group": "P2_13", "property": "vacancy", "of": {"defect": "Rh vacancy", "charge": 0}, "method": {"name": "r²SCAN supercell, relaxed in a fixed cell", "program": "dft", "known_error": "In 25 pure metals the vacancy's energy was 0.3 eV from the measured one on average and up to 1.1 eV off, and five vacancies other than O's in compounds with a gap were 0.2 to 1.1 eV too low; no alloy or metallic compound was checked, and of magnetic compounds only two oxides, whose O vacancies were 0.3 and 0.9 eV too high."}, "notes": ["It is in a supercell of 72 atoms that repeats every 11.0 Å.", "In the compound the chemical potential of Rh is at most its element's, and wherever it is lower, the vacancy costs less by as much.", "Only the neutral defect was calculated, though in a crystal with a gap a charged one may cost less.", "The values leave out spin–orbit coupling.", "The remaining notes are on the crystal's structure and ground state.", "Without spin–orbit coupling, the gap in r²SCAN of a compound of Pb, Bi or Po can be far wider than the real one, as it is in PbTe and Bi₂Te₃.", "With spin–orbit coupling a gap in r²SCAN is usually too narrow, so it needn't be nearer the real one than the gap without."], "values": {"formation_energy_with_its_atom_put_in_its_element_eV": 2.45, "the_same_with_no_atom_moved_eV": 2.53, "element_as": "fcc Rh (space group Fm-3m)", "change_of_net_moment_muB": null}, "structure": {"cell": {"a": 6.34}, "sites": [["Bi", "4a", 0.371, 0.371, 0.371], ["Rh", "4a", 0.0125, 0.0125, 0.0125], ["Se", "4a", 0.622, 0.622, 0.622]], "relaxed_in": "r²SCAN", "starting_structure": "a calculated one from the Materials Project"}, "ground_state": {"method": "r²SCAN", "program": "dft", "energy_above_hull_meV_per_atom": 0, "magnetic_order": "none"}, "notes_on_the_results": {"notes": ["Relaxing moves the nearest atoms: 3 Se by 0.05 Å outwards; 3 Bi by 0.03 Å inwards.", "It has no moment in this cell, where both spins share an odd number of electrons equally, though a lone vacancy would have at least one unpaired. The crystal's gap in r²SCAN is 0.44 eV, and the vacancy leaves 3.0 empty states in it, about 0.2 eV above the valence band (from −0.2 to 0.2 eV in this cell).", "A learned potential (PET-OMat) gave DFT its first guess, and found no other low minimum by pushing the atoms around this vacancy. Two further starting structures for DFT had a new bond between two of the vacancy's anions, or one anion moved into the empty site. Those gave no clearly lower form. Also relaxed: the same site from a starting structure with an anion in the empty site, 1.60 eV higher (its largest move is Se's 2.61 Å, its shortest new contact is Bi–Se at 2.74 Å and its highest filled level lies about 0.4 eV above the valence band)."]}, "run_times": {"this_property": ["The learned potential PET-OMat, relaxations of a supercell with a vacancy (71 atoms, 1 defect position): 39 s on 16 vCPUs (AMD EPYC).", "r²SCAN relaxation in a fixed cell, 4 runs (9 k-points): from 2.0 min (71 atoms, 5 steps) to 3.4 min (71 atoms, 8 steps) on 16 vCPUs (Intel Xeon), summing to 11 min.", "r²SCAN single point, 8 runs (71 atoms): from 50 s (9 k-points, spin-polarised) to 4.9 min (30 k-points) on 16 vCPUs, summing to 23 min.", "r²SCAN single point, 2 runs (12 atoms): 26 s (54 k-points) and 52 s (180 k-points) on 4 vCPUs (Intel Xeon).", "Together these used 9.2 vCPU-hours.", "Its runs, timed or not, include those on the perfect crystal, but not any shared ones behind its element's energy."]}}